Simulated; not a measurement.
{"formula": "Sr4MgRu3O12", "space_group": "Im-3m", "property": "band gap", "method": {"name": "HSE06, without phonons or spin–orbit coupling", "program": "dft", "known_error": "In our one test on a magnet of a 4d or 5d metal HSE06's gap was about 2 eV wider than the measured one, and in 44 magnetic insulators of 3d metals it missed by 0.7 eV on average."}, "notes": ["The remaining notes are on the crystal's structure and ground state.", "Without a U, r²SCAN can turn an insulating oxide or halide with moments into a metal.", "r²SCAN can give a metal moments that are too large, or that the real one lacks, and can choose the wrong order."], "caution": "Some of these results are doubtful; see the notes after them.", "structure": {"cell": {"a": 7.872}, "sites": [["Sr", "8c", 0.25, 0.25, 0.25], ["Mg", "2a", 0, 0, 0], ["Ru", "6b", 0, 0.5, 0.5], ["O", "12d", 0.25, 0, 0.5], ["O", "12e", 0.2573, 0, 0]], "relaxed_in": "r²SCAN", "starting_structure": "a calculated one from the Alexandria database"}, "values": {"band_gap_eV": 0.78, "gap_type": null, "least_direct_gap_eV": null}, "ground_state": {"method": "r²SCAN", "program": "dft", "energy_above_hull_meV_per_atom": 41, "band_gap_eV": 0.0, "magnetic_order": "antiferromagnetic"}, "notes_on_the_results": {"notes": ["Whether the gap is direct is left open, since the calculated cell, of 40 atoms, is nearly 8 copies of a smaller one, whose bands it folds together.", "HSE06 can hold up moments and open a false gap in a compound of a 4d or 5d metal that is really a metal, as many ruthenates and molybdates are.", "The structure was relaxed as a metal's, since r²SCAN leaves it no gap.", "The remaining notes are on the crystal's structure and ground state.", "In its magnetic order, a distortion strains the crystal by up to 1.1% and shifts atoms by up to 0.03 Å, which is averaged out in the structure that is given.", "The ground state leaves out spin–orbit coupling, which is strong on Ru, and can change or remove the moments, and with them the order and any gap."]}, "run_times": {"this_property": ["HSE06 single point with band energies, 2 runs (40 atoms, 36 k-points, bands at 4 k-points, spin-polarised): 70 to 77 s each on 32 vCPUs (AMD EPYC).", "PBEsol+U single point, 2 runs (40 atoms, 8 k-points, spin-polarised): 15 s each on 4 vCPUs (AMD EPYC).", "PBEsol+U search for the lowest filling of the orbitals (40 atoms, 8 k-points, spin-polarised, light settings): 3.4 min on 4 vCPUs (AMD EPYC).", "Together these used 94 vCPU-minutes."]}}